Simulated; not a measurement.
{"formula": "CePd5Ge3", "space_group": "Pnma", "property": "orbital make-up of the electronic states", "method": {"name": "r²SCAN, with Löwdin's projections of the states", "program": "our DFT code", "known_error": "In our tests on 61 crystals, our DFT code and VASP agreed within 0.05 eV on a centre and 1 point on a share nine times in ten, but another choice of orbitals often changes a share by 10 to 60% of itself, and typically moves a centre by 0.1 eV, or by 0.3 for an early metal's d and 0.7 for a metal's p."}, "notes": ["Our DFT code projects the states on free atoms' orbitals, made orthogonal by Löwdin's method, and our own script averages over energy, so counts and shares are approximate.", "A shell's centre is the mean energy of the middle 80% of its filled states, over all its element's atoms, and its marks are the means around their 10% and 90% points. Its count includes its share of the bonds, so a formally empty shell has one too.", "Energies are from the Fermi level, and states are counted down to −12 eV, or −17 for Ce 5d, Ge 4s and Ge 4p. A shell may have gaps between its marks, so its centre is a mean and needn't be a level. Weight in a distant band can pull a mark far out, and the centre too.", "Densities of states are of both spins, and are converged to about 5%, except beside narrow peaks and in dips. Those at the Fermi level are averaged over about 0.1 eV, so beside a steep edge they take in its tail.", "The rest of the states lies in shells that aren't named, such as most elements' outer s, or in no orbital, as between the atoms. Most metals' empty p shells aren't projected on, so their neighbours' counts and shares take in part of that weight.", "The d shell of Ce is wide enough to take in part of the neighbours' states, so its weight in the filled states and at the Fermi level can be too high.", "These states are calculated without spin–orbit coupling, which would split Ce 4f.", "The remaining notes are on the crystal's structure and ground state.", "r²SCAN leaves the 4f electron of trivalent Ce at the Fermi level, which can make an insulator a metal. A partly filled 4f shell has several states in r²SCAN, and a calculation can end in one that is up to 0.1 eV per atom above the lowest.", "r²SCAN can give a metal moments that are too large, or that the real one lacks, and can choose the wrong order."], "caution": "The crystal's structure or ground state is in some doubt; see the notes after the results.", "structure": {"cell": {"a": 20.296, "b": 4.138, "c": 7.322}, "sites": [["Ce", "4c", 0.1455, 0.25, 0.1221], ["Pd", "4c", 0.0135, 0.25, 0.3796], ["Pd", "4c", 0.1154, 0.25, 0.6457], ["Pd", "4c", 0.2949, 0.25, 0.9293], ["Pd", "4c", 0.3003, 0.25, 0.3239], ["Pd", "4c", 0.4941, 0.25, 0.6285], ["Ge", "4c", 0.2375, 0.25, 0.6254], ["Ge", "4c", 0.4151, 0.25, 0.907], ["Ge", "4c", 0.4245, 0.25, 0.3492]], "relaxed_in": "r²SCAN", "starting_structure": "a calculated one from the Materials Project"}, "values": {"filled_shells": {"Ce 5d": {"electrons_per_atom": 2.1, "centre_eV": -2.79, "lower_mark_eV": -7.7, "upper_mark_eV": -0.4}, "Ce 4f": {"electrons_per_atom": 1.2, "centre_eV": -0.36, "lower_mark_eV": -2.0, "upper_mark_eV": -0.1}, "Pd 4d": {"electrons_per_atom": 9.3, "centre_eV": -3.52, "lower_mark_eV": -5.3, "upper_mark_eV": -1.9}, "Ge 4s": {"electrons_per_atom": 1.4, "centre_eV": -9.18, "lower_mark_eV": -10.5, "upper_mark_eV": -2.6}, "Ge 4p": {"electrons_per_atom": 2.8, "centre_eV": -3.72, "lower_mark_eV": -5.8, "upper_mark_eV": -0.6}}, "states_at_the_fermi_level_per_eV_per_atom": 0.42, "mean_states_per_eV_per_atom_in_ranges_from_the_fermi_level": {"−1.5 to 0 eV": 0.52, "−0.3 to 0 eV": 0.63, "0 to 0.3 eV": 0.45, "0 to 1.5 eV": 0.84}, "shares_at_the_fermi_level_percent": {"Ge 4p": 32, "Pd 4d": 29, "Ce 5d": 16, "Ce 4f": 14, "Ge 4s": 2, "the rest": 7}, "states_at_the_fermi_level_per_eV_per_atom_of_its_element": {"Ce 5d": 0.61, "Ce 4f": 0.53, "Pd 4d": 0.22, "Ge 4s": 0.024, "Ge 4p": 0.4}}, "ground_state": {"method": "r²SCAN", "program": "our DFT code", "energy_above_hull_meV_per_atom": 0, "magnetic_order": "ferromagnetic", "kind_of_order_is_decided_in_this_method": false}, "notes_on_the_results": {"notes": ["Within 1.5 eV of the Fermi level the density of states, per eV and atom and averaged over about 0.1 eV, is highest (2.08) at the upper end of that range. Within 1.5 eV of the Fermi level it is lowest (0.40) at −1.45 eV.", "The remaining notes are on the crystal's structure and ground state.", "The magnetic order is undecided, since the runs disagree on how the lowest states rank.", "The magnetic order is in doubt, since the runs that ranked the orders may have filled the orbitals differently."]}, "run_times": {"this_property": ["Our DFT code, r²SCAN single point with density of states (36 atoms, 135 k-points, 576-point k-mesh for the density of states, spin-polarised): 28 min on 32 vCPUs (Intel Xeon)."]}}